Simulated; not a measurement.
{"formula": "MgMn2O(PO4)2", "space_group": "Pnma", "property": "effective masses", "method": {"name": "r²SCAN+U without spin–orbit coupling or phonons, as the bare bands' conductivity masses, averaged over each edge's carriers at 300 K", "program": "The DFT code and BoltzTraP2 26.3.1", "known_error": "We have no test on magnets, whose masses depend strongly on the functional and the U."}, "notes": ["A carrier's mass is the harmonic mean over directions.", "The distance to the next band is the least at one k-point, among the states within 0.1 eV of the edge.", "A density-of-states mass is that of one band with both spins which would hold as many carriers.", "The moments are held in their order, which a real crystal may have lost at 300 K. Another order, even of nearly the same energy, can halve or double a heavy mass.", "Values are capped at 50 mₑ. A heavier mass is only rough, and the interpolation's noise can make it far too light.", "These masses can depend strongly on the U, and with the same U two codes differed by a quarter in one of our tests. Real carriers in such a crystal may hop as small polarons, which are left out.", "Coordinates of k are in the reciprocal axes of the conventional cell.", "The remaining notes are on the crystal's structure and ground state.", "In our tests on oxides, the gap in r²SCAN with a U missed measured ones by 0.5 eV on average, and was about as often too wide as too narrow.", "r²SCAN+U can choose the wrong magnetic order, or give one to a crystal that really has none."], "caution": "Some of these results are doubtful; see the notes after them.", "values": {"electron_mass_mₑ": 1.4, "electron_masses_by_direction_mₑ": {"along b": 0.56, "along c": 2.6, "along a": "over 50"}, "electron_density_of_states_mass_mₑ": 2.1, "effective_density_of_conduction_states_at_300_K_per_cm3": 7.6e+19, "conduction_bottom_at": "zone-boundary point k = (0, 0, 0.5)", "distance_to_the_next_conduction_band_of_its_spin_eV": 0.0, "distance_to_the_conduction_bottom_of_the_other_spin_eV": 2.26, "hole_mass_mₑ": 2.9, "hole_masses_by_direction_mₑ": {"along b": 1.1, "along a": 16, "along c": 26}, "hole_density_of_states_mass_mₑ": 4.7, "effective_density_of_valence_states_at_300_K_per_cm3": 2.5e+20, "valence_top_at": "near k = (0.06, 0.43, 0.03)", "distance_to_the_next_valence_band_of_its_spin_eV": 0.0, "distance_to_the_valence_top_of_the_other_spin_eV": 1.14}, "structure": {"cell": {"a": 14.216, "b": 6.166, "c": 7.303}, "sites": [["Mg", "4c", 0.2248, 0.25, 0.1404], ["Mn", "4a", 0, 0, 0], ["Mn", "4c", 0.1173, 0.25, 0.6446], ["P", "4c", 0.3033, 0.25, 0.5854], ["P", "4c", 0.4277, 0.25, 0.1186], ["O", "4c", 0.0452, 0.25, 0.8795], ["O", "4c", 0.2362, 0.25, 0.756], ["O", "4c", 0.2408, 0.25, 0.4149], ["O", "4c", 0.4764, 0.25, 0.3058], ["O", "4c", 0.4992, 0.25, 0.9669], ["O", "8d", 0.1419, 0.5596, 0.6045], ["O", "8d", 0.1391, 0.5377, 0.0975]], "relaxed_in": "r²SCAN+U (U = 1.7 eV on Mn)", "starting_structure": "a calculated one from the Alexandria database"}, "ground_state": {"method": "r²SCAN+U", "program": "dft", "energy_above_hull_meV_per_atom": 47, "magnetic_order": "ferromagnetic", "kind_of_order_is_decided_in_this_method": false}, "notes_on_the_results": {"notes": ["Electrons, whose edge lies at the zone-boundary point k = (0, 0, 0.5): 0.56 mₑ along b, 2.65 along c and 140 along a, with a harmonic mean of 1.37. Their density-of-states mass, that of one band with both spins which would hold as many carriers as all their valleys do, is 2.10 mₑ. Two bands of one spin meet at the edge, to within 5 meV. The other spin's edge lies about 2.26 eV higher.", "The gap of these bands, 0.95 eV, is well under HSE06's, 2.41, but HSE06 can overstate the gaps of such compounds, so either may be the nearer.", "The remaining notes are on the crystal's structure and ground state.", "The magnetic order is undecided, since the lowest states are too close to rank with confidence."]}, "run_times": {"this_property": ["r²SCAN+U single point with band energies, 11 runs (56 atoms, 64 k-points, spin-polarised): from 39 s (bands at 2 k-points) to 4.5 min (bands at 160 k-points) on 16 vCPUs, summing to 30 min.", "BoltzTraP2, band interpolation and Boltzmann transport (56 atoms, 10 bands, 623 irreducible k-points): 8 s on 4 vCPUs (Intel Xeon).", "Together these used 8.0 vCPU-hours."]}}